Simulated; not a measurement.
{"formula": "LaMg4Ag2", "space_group": "P4_2/mnm", "property": "orbital make-up of the electronic states", "method": {"name": "r²SCAN, with Löwdin's projections of the states", "program": "our DFT code", "known_error": "In our tests on 61 crystals, our DFT code and VASP agreed within 0.05 eV on a centre and 1 point on a share nine times in ten, but another choice of orbitals often changes a share by 10 to 60% of itself, and typically moves a centre by 0.1 eV, or by 0.3 for an early metal's d and 0.7 for a metal's p."}, "notes": ["Our DFT code projects the states on free atoms' orbitals, made orthogonal by Löwdin's method, and our own script averages over energy, so counts and shares are approximate.", "A shell's centre is the mean energy of the middle 80% of its filled states, over all its element's atoms, and its marks are the means around their 10% and 90% points. Its count includes its share of the bonds, so a formally empty shell has one too.", "Energies are from the Fermi level, and states are counted down to −12 eV, or −17 for La 5d. A shell may have gaps between its marks, so its centre is a mean and needn't be a level. Weight in a distant band can pull a mark far out, and the centre too.", "Densities of states are of both spins, and are converged to about 5%, except beside narrow peaks and in dips. Those at the Fermi level are averaged over about 0.1 eV, so beside a steep edge they take in its tail.", "The d shell of La is wide enough to take in part of the neighbours' states, so its weight in the filled states and at the Fermi level can be too high.", "The f shell of La is empty in the free atom, so its count is mixed in from other states, and its weight in the filled states and at the Fermi level depends much on the projection."], "caution": "Some of these results are doubtful; see the notes after them.", "values": {"filled_shells": {"La 5d": {"electrons_per_atom": 2.6, "centre_eV": -1.62, "lower_mark_eV": -4.8, "upper_mark_eV": -0.2}, "La 4f": {"electrons_per_atom": 0.1, "centre_eV": -1.37, "lower_mark_eV": -4.8, "upper_mark_eV": -0.2}, "Ag 4d": {"electrons_per_atom": 9.8, "centre_eV": -5.33, "lower_mark_eV": -5.6, "upper_mark_eV": -5.0}}, "states_at_the_fermi_level_per_eV_per_atom": 0.48, "mean_states_per_eV_per_atom_in_ranges_from_the_fermi_level": {"−1.5 to 0 eV": 0.46, "−0.3 to 0 eV": 0.54, "0 to 0.3 eV": 0.49, "0 to 1.5 eV": 0.65}, "shares_at_the_fermi_level_percent": {"La 5d": 42, "La 4f": 3, "Ag 4d": 2, "the rest": 53}, "states_at_the_fermi_level_per_eV_per_atom_of_its_element": {"La 5d": 1.42, "La 4f": 0.091, "Ag 4d": 0.03}}, "structure": {"cell": {"a": 8.296, "c": 4.678}, "sites": [["La", "2a", 0, 0, 0], ["Mg", "8i", 0.1594, 0.589, 0], ["Ag", "4f", 0.2783, 0.2783, 0]], "relaxed_in": "r²SCAN", "starting_structure": "a calculated one from the Alexandria database"}, "ground_state": {"method": "r²SCAN", "program": "our DFT code", "energy_above_hull_meV_per_atom": 0, "magnetic_order": "none"}, "notes_on_the_results": {"notes": ["Within 1.5 eV of the Fermi level the density of states, per eV and atom and averaged over about 0.1 eV, is highest (1.91) at the upper end of that range. Within 1.5 eV of the Fermi level it is lowest (0.33) at −1.45 eV.", "The rest of the states lies in shells that aren't named, such as most elements' outer s, or in no orbital, as between the atoms. At the Fermi level it is so large that the named shells are a poor description. Most metals' empty p shells aren't projected on, so their neighbours' counts and shares take in part of that weight."]}, "run_times": {"this_property": ["Our DFT code, r²SCAN single point with density of states (14 atoms, 200 k-points, 896-point k-mesh for the density of states): 24 s on 16 vCPUs (AMD EPYC)."]}}